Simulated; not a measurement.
{"formula": "PtB2S4O16", "space_group": "P-1", "property": "band gap under pressure", "method": {"name": "r²SCAN+rVV10, from cells of slightly less and more volume with the shape and atoms relaxed, at 0 K", "program": "dft", "known_error": "In our tests of r²SCAN on nine mostly stiff crystals without moments, the gap's dE/d ln V was on average 1.0 eV from the measured one and its dE/dP 7 meV per GPa, though a soft crystal's error per GPa can be many times that."}, "notes": ["Its molecules, chains or layers are only weakly bound to one another, so the modulus, and any slope per GPa, is rough.", "The slopes leave out spin–orbit coupling, which can change them.", "The remaining notes are on the crystal's structure and ground state.", "In our tests on compounds of Rh, Ir, Pd, Pt or Au with oxygen or a halogen, the gap in r²SCAN+rVV10 was typically 30 to 50% narrower than HSE06's, which may itself be too wide.", "With spin–orbit coupling a gap in r²SCAN+rVV10 is usually too narrow, so it needn't be nearer the real one than the gap without."], "caution": "Some of these results are doubtful; see the notes after them.", "values": {"gap_slope_with_pressure_meV_per_GPa": 31.7, "gap_slope_with_log_volume_eV": -0.67, "least_direct_gap_slope_with_log_volume_eV": -0.72, "hydrostatic_bulk_modulus_GPa": 21.2}, "structure": {"cell": {"a": 5.354, "b": 7.218, "c": 7.866, "alpha": 73.12, "beta": 82.62, "gamma": 98.62}, "sites": [["Pt", "1a", 0, 0, 0], ["B", "2i", 0.0966, 0.2844, 0.4789], ["S", "2i", 0.0713, 0.4258, 0.7651], ["S", "2i", 0.2674, 1.031, 0.3193], ["O", "2i", 0.064, 0.0878, 0.2146], ["O", "2i", 0.1113, 0.4421, 0.3099], ["O", "2i", 0.1184, 0.749, 0.1127], ["O", "2i", 0.1704, 0.8197, 0.4523], ["O", "2i", 0.2068, 0.3709, 0.6076], ["O", "2i", 0.2757, 0.1589, 0.4433], ["O", "2i", 0.2608, 0.515, 0.8416], ["O", "2i", 0.5144, 1.0416, 0.2263]], "relaxed_in": "r²SCAN+rVV10", "starting_structure": "a guess, made by putting other elements into another crystal's structure, and relaxing or resizing it with learned potentials"}, "ground_state": {"method": "r²SCAN+rVV10", "program": "dft", "energy_above_hull_meV_per_atom": 6, "band_gap_eV": 2.92, "band_gap_with_spin_orbit_eV": 2.71, "magnetic_order": "none"}, "notes_on_the_results": {"notes": ["With 2% less and more volume (steps of 0.02 in ln V), and the shape and atoms relaxed, the pressure changes by +0.47 and −0.38 GPa, which is a bulk modulus of 21.2 GPa. Each 1% of volume changes a by 0.63%, b by 0.14% and c by 0.17%, and the angles too.", "The r²SCAN+rVV10 gap changes by +15 meV when squeezed and by −12 meV when stretched, so dE/d ln V is −0.67 eV and dE/dP is 31.7 meV per GPa.", "The least direct gap changes by +16 meV when squeezed and by −13 meV when stretched, so its dE/d ln V is −0.72 eV and its dE/dP is 34.0 meV per GPa.", "A slope of under 1 eV in the volume is within the method's error, so even its sign is unsure.", "The remaining notes are on the crystal's structure and ground state.", "The crystal's relaxation moved far from the starting structure."]}, "run_times": {"this_property": ["r²SCAN+rVV10 relaxation in a fixed cell, 11 runs (23 atoms, 140 k-points): from 13 s (1 step) to 63 s (7 steps) on 16 vCPUs (AMD EPYC), summing to 8.0 min.", "r²SCAN+rVV10 single point with band energies, 3 runs (23 atoms, 45 k-points): from 11 s (bands at 66 k-points) to 13 s (bands at 70 k-points) on 16 vCPUs (AMD EPYC), summing to 35 s.", "Together these used 2.3 vCPU-hours."]}}